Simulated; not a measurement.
{"formula": "La2Au3ZnIn4", "space_group": "P-4m2", "property": "relaxed structure and formation energy", "method": {"name": "r²SCAN", "program": "our DFT code", "known_error": "On alloys and other crystals with few anions or none in our tests, it missed measured formation enthalpies by 0.05 eV per atom and volumes by 1.5% on average. Its competing phases and elements may have used any of our builds. Put on one zero, their energies agreed within 0.13 meV per atom in nine of ten, but about one magnetic run in fifty ended in another state."}, "notes": ["A learned potential took the relaxation's first steps, and DFT finished it. No distortion of lower symmetry was looked for, except any that an order of spins or orbitals brings, so the crystal may be unstable against one.", "The values with spin–orbit coupling rest on a further run, with no atom moved. All the others leave it out. In our tests on six compounds, our DFT code and VASP differed by 0.01 eV per atom on average in the coupling's effect on the formation energy.", "The hull is built from a list of measured and predicted phases of these elements, in the same method. Most of those were relaxed by a learned potential and then loosely by DFT, which in a few left the potential's cell as it was.", "In our tests the cohesive energies of 22 transition metals missed by 0.4 eV per atom on average, and a compound carries its elements' errors in proportion.", "The states at the Fermi level are averaged over about 0.1 eV.", "A label such as Au1 counts that element's sites, in the structure's order.", "The formation energy is relative to double hcp La, fcc Au, hcp Zn and tetragonal In.", "Our list of phases has no other structure of this formula, so none was compared."], "values": {"formation_energy_eV_per_atom": -0.643, "energy_above_hull_meV_per_atom": 22, "cohesive_energy_eV_per_atom": 3.56, "band_gap_eV": 0.0, "states_at_fermi_level_per_eV_per_atom": 0.45, "unenhanced_sommerfeld_coefficient_mJ_per_K2_per_mol_of_atoms": 1.06, "density_g_per_cm3": 9.69, "volume_Å3_per_atom": 23.88, "magnetic_order": "none", "formation_energy_with_spin_orbit_eV_per_atom": -0.661, "band_gap_with_spin_orbit_eV": 0.0, "states_at_fermi_level_with_spin_orbit_per_eV_per_atom": 0.44, "dimensions_of_bonding": 3, "is_polar": false, "nearest_neighbours_Å": {"Au–In": 2.66, "Zn–In": 2.72, "La–In": 3.48}, "neighbours": {"La": "8 In (4 at 3.48 and 4 at 3.72 Å), 6 Au (4 at 3.49 and 2 at 3.61 Å) and 2 Zn at 3.61 Å", "Au1": "4 In at 2.72 Å, 4 Zn at 3.22 Å and 4 La at 3.61 Å [distorted cuboctahedron]", "Au2": "5 In (1 at 2.66 and 4 at 2.79 Å) and 4 La at 3.49 Å", "Zn": "4 In at 2.72 Å, 4 Au at 3.22 Å and 4 La at 3.61 Å [distorted cuboctahedron]", "In1 and In2": "4 Au at 2.79 Å, 4 In at 3.22 Å and 4 La at 3.72 Å [distorted cuboctahedron]", "In3": "3 Au (1 at 2.66 and 2 at 2.72 Å), 2 Zn at 2.72 Å and 4 La at 3.48 Å"}, "lowest_mixture_of_other_formulas": [{"formula": "La2Au3In4", "space_group": "P-62m", "share_of_atoms": 0.6, "formation_energy_eV_per_atom": -0.724, "structure_is_by_analogy": true}, {"formula": "La3Au4In7", "space_group": "C2/m", "share_of_atoms": 0.156, "formation_energy_eV_per_atom": -0.693, "structure_is_from": "Alexandria"}, {"formula": "LaAu2Zn9", "space_group": "I4_1/amd", "share_of_atoms": 0.133, "formation_energy_eV_per_atom": -0.356, "structure_is_from": "Alexandria"}, {"formula": "La2Au3In5", "space_group": "Cmc2_1", "share_of_atoms": 0.111, "formation_energy_eV_per_atom": -0.676, "structure_is_from": "Alexandria"}], "energy_above_that_mixture_meV_per_atom": 22}, "structure": {"cell": {"a": 4.557, "c": 11.499}, "sites": [["La", "2g", 0, 0.5, 0.2439], ["Au", "1a", 0, 0, 0], ["Au", "2g", 0, 0.5, 0.6394], ["Zn", "1b", 0.5, 0.5, 0], ["In", "1c", 0.5, 0.5, 0.5], ["In", "1d", 0, 0, 0.5], ["In", "2g", 0, 0.5, 0.8707]], "relaxed_in": "r²SCAN", "before_relaxation": {"source": "a calculated one from the Alexandria database", "space_group": "P-4m2", "cell": {"a": 4.585, "c": 11.622}, "sites": [["La", "2g", 0, 0.5, 0.2418], ["Au", "1a", 0, 0, 0], ["Au", "2g", 0, 0.5, 0.6399], ["Zn", "1b", 0.5, 0.5, 0], ["In", "1c", 0.5, 0.5, 0.5], ["In", "1d", 0, 0, 0.5], ["In", "2g", 0, 0.5, 0.8701]]}}, "repeats": [{"of": "relaxation and ground state", "report": ["VASP relaxed La₂Au₃ZnIn₄ again in r²SCAN, from our DFT code's structure but with its own starting spins, with VASP's own PAW files and energies of the elements. Our DFT code's values are in brackets.", "It has space group P-4m2, with a = 4.586 Å (4.557 Å), c = 11.362 Å (11.499 Å), and no atom shifted by more than 0.020 Å within the cell.", "Formation energy: −0.642 eV per atom (−0.643).", "Volume: 23.89 Å³ per atom (23.88).", "Gap: 0.00 eV (0.00)."], "run_times": {"this_calculation": ["The learned potential PET-OMat, finite-difference Hessian to precondition DFT's relaxation, 2 runs (10 atoms): 7 to 11 s each on 4 vCPUs (AMD EPYC)."]}}], "notes_on_the_results": {"notes": ["No lower state came from starting with parallel or opposed spins."]}, "run_times": {"relaxation_and_ground_state": ["The learned potential PET-MAD, first guess at the structure, which DFT may not use (10 atoms): 15 s on 4 vCPUs (AMD EPYC).", "Our DFT code, r²SCAN single point, 9 runs: from 13 s (10 atoms, 128 k-points, light settings) to 62 s (20 atoms, 64 k-points, spin-polarised, light settings) on 4 vCPUs (AMD EPYC), summing to 4.7 min.", "Our DFT code, r²SCAN single point, 2 runs (20 atoms, 64 k-points, spin-polarised, light settings): 19 to 24 s each on 16 vCPUs (AMD EPYC).", "Our DFT code, r²SCAN relaxation, 2 runs (10 atoms): 18 s (196 k-points, 8 steps) and 18 s (384 k-points, 6 steps) on 16 vCPUs (AMD EPYC).", "Our DFT code, r²SCAN single point with band energies (10 atoms, 196 k-points, bands at 93 k-points): 14 s on 16 vCPUs (AMD EPYC).", "Our DFT code, r²SCAN single point with density of states (10 atoms, 147 k-points, 1,176-point k-mesh for the density of states): 14 s on 16 vCPUs (AMD EPYC).", "Our DFT code, r²SCAN+SOC single point with density of states (10 atoms, 147 k-points, 1,176-point k-mesh for the density of states): 56 s on 16 vCPUs (AMD EPYC).", "Together these used 63 vCPU-minutes."]}}